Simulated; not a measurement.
{"formula": "Sr2ScGaTe5", "space_group": "Cmc2_1", "property": "surface energy and band edges", "of": {"face": "(0 2 1)", "terminations": ["Te, with SrTe at 1.03 Å beneath it as cut", "Te, with Te at 0.28 Å and Sr at 1.27 Å beneath it as cut"]}, "method": {"name": "r²SCAN+rVV10 on a slab", "program": "dft"}, "notes": ["The cut breaks 12.5 Sr–Te (3.30 to 3.80 Å) bonds per nm², for the two new faces together.", "The slab's two sides differ, so its energy and stress are their means, and any pair of numbers is in the order of the terminations.", "The slab is bare and stoichiometric. A learned potential (PET-OMat) chose its cut.", "The values leave out spin–orbit coupling.", "The remaining notes are on the crystal's structure and ground state.", "Without spin–orbit coupling, a narrow gap in r²SCAN+rVV10 of a compound of Sb, Te, Hg or Tl can be too wide as well as too narrow.", "With spin–orbit coupling a gap in r²SCAN+rVV10 is usually too narrow, so it needn't be nearer the real one than the gap without."], "caution": "Some of these results are doubtful; see the notes after them.", "values": {"mean_surface_energy_J_per_m2": null, "ionisation_energy_eV": null, "electron_affinity_eV": null}, "structure": {"cell": {"a": 4.292, "b": 19.579, "c": 13.624}, "sites": [["Sr", "4a", 0, 0.1202, 0], ["Sr", "4a", 0, 0.1281, 0.3635], ["Sc", "4a", 0, 0.207, 0.6594], ["Ga", "4a", 0, 0.4388, 0.2514], ["Te", "4a", 0, 0.0488, 0.6376], ["Te", "4a", 0, 0.2923, 0.0162], ["Te", "4a", 0, 0.3093, 0.313], ["Te", "4a", 0, 0.3523, 0.6796], ["Te", "4a", 0, 0.4983, 0.9162]], "relaxed_in": "r²SCAN+rVV10", "starting_structure": "a calculated one from the Alexandria database", "slab": {"atoms": 54, "thickness_A": 23.9, "surface_cell": {"a": 4.29, "b": 16.91, "gamma": 82.7}}}, "ground_state": {"method": "r²SCAN+rVV10", "program": "dft", "energy_above_hull_meV_per_atom": 16, "magnetic_order": "none"}, "notes_on_the_results": {"notes": ["As cut, the slab has an electric field inside, from a polar cut or from charge that passes between its sides, and it wasn't relaxed. Another termination of this face needn't have one. Such a field tilts a slab's levels, and makes its energy depend on its thickness. So its figures are unreliable, and none is given as a value."], "on_the_method": {"known_error": "None applies, since it gives no value."}}, "run_times": {"this_property": ["The learned potential PET-OMat, first guess at the structure, which DFT may not use (18 atoms): 9 s on 4 vCPUs (Intel Xeon).", "The learned potential PET-OMat, screening and relaxations of candidate slabs, 4 runs (at most 128 atoms): from 68 s (1 face) to 8.6 min (14 faces) on 16 vCPUs (AMD EPYC), summing to 13 min.", "r²SCAN+rVV10 relaxation in a fixed cell, 9 runs (cell with vacuum): from 82 s (36 atoms, 12 k-points, 6 steps) to 9.8 min (90 atoms, 4 k-points, 13 steps) on 16 vCPUs (Intel Xeon), summing to 42 min.", "r²SCAN+rVV10 single point, 25 runs: from 16 s (18 atoms, 63 k-points) to 8.6 min (54 atoms, 52 k-points, cell with vacuum) on 16 vCPUs, summing to 71 min.", "r²SCAN+rVV10 single point with band energies, 5 runs: from 16 s (18 atoms, 60 k-points, bands at 1 k-point) to 20 min (144 atoms, 6 k-points, bands at 9 k-points, cell with vacuum) on 16 vCPUs (Intel Xeon), summing to 50 min.", "r²SCAN+rVV10 single point with band energies (18 atoms, 40 k-points, bands at 1 k-point): 59 s on 4 vCPUs (Intel Xeon).", "HSE06 single point (18 atoms, 24 k-points): 36 s on 32 vCPUs (Intel Xeon).", "HSE06 single point, 2 runs (36 atoms, 8 k-points, cell with vacuum): 2.8 to 9.5 min each on 16 vCPUs (Intel Xeon).", "Together these used 51 vCPU-hours.", "These runs were for 8 cuts of its faces together."]}}